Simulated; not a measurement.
{"formula": "Rb3CaCr2Br9", "space_group": "P-3m1", "property": "magnetic ground state among collinear orders", "method": {"name": "r²SCAN+U+rVV10 (U = 1 eV on Cr)", "program": "dft", "known_error": "On oxides and halides with a U in our tests, it told rightly whether a magnet has a net moment or is an antiferromagnet in 158 of 184, missed measured ordered moments by 0.3 μB on average, and gave an order to 10 of 11 that really have none. Its competing phases and elements may have used any of our builds. Put on one zero, their energies agreed within 0.13 meV per atom in nine of ten, but about one magnetic run in fifty ended in another state."}, "notes": ["The moments are spins alone, and a site's is that within a sphere whose radius is about 0.4 of its atom's shortest bond.", "A label such as Br1 counts that element's sites, in the structure's order.", "The polarisation is averaged over about 0.1 eV."], "caution": "Some of these results are doubtful; see the notes after them.", "structure": {"cell": {"a": 7.587, "c": 9.318}, "sites": [["Rb", "1a", 0, 0, 0], ["Rb", "2d", "1/3", "2/3", 0.3296], ["Ca", "1b", 0, 0, 0.5], ["Cr", "2d", "1/3", "2/3", 0.8433], ["Br", "3e", 0.5, 0, 0], ["Br", "6i", 0.1722, 0.8278, 0.6774]], "relaxed_in": "r²SCAN+U+rVV10 (U = 1 eV on Cr)", "starting_structure": "a calculated one from the Alexandria database"}, "values": {"magnetic_order": "ferromagnetic", "kind_of_order_is_decided_in_this_method": false, "net_moment_μB_per_formula_unit": 8.0, "magnetisation_T": 0.2, "site_moments_μB": {"Cr": 3.67, "Br1": -0.04}, "spin_polarisation_at_fermi_level_percent": 100, "whole_band_gap_of_the_insulating_spin_eV": 4.84, "list_of_orders": [{"order": "parallel spins", "energy_meV_per_magnetic_atom": 0}, {"order": "spins opposed in none of the Cr–Cr pairs at 5.26 Å and all at 7.75 Å", "energy_meV_per_magnetic_atom": 2.2}, {"order": "spins opposed in 1/6 of the Cr–Cr pairs at 5.26 Å and 1/3 at 7.75 Å", "energy_meV_per_magnetic_atom": 38}, {"order": "spins opposed in 1/3 of the Cr–Cr pairs at 5.26 Å and 2/3 at 7.75 Å", "energy_meV_per_magnetic_atom": 59}, {"order": "spins opposed in all of the Cr–Cr pairs at 5.26 Å and none at 7.75 Å", "energy_meV_per_magnetic_atom": 339}]}, "ground_state": {"method": "r²SCAN+U+rVV10", "program": "dft", "energy_above_hull_meV_per_atom": 41}, "notes_on_the_results": {"notes": ["By their coarse meshes of k-points, the list's energies can be several meV off.", "The magnetic order is undecided, since the lowest states are too close to rank with confidence. One of them has opposed spins and no net moment, and the values are for another. The pairs that Br bridges at over 140° are Cr–Br–Cr at 5.26 Å (180°).", "This is the lowest state found from nine collinear starts. The list's distances and energies, per Cr, are from rougher runs with fewer k-points, on the structure relaxed from parallel spins. With the full k-points, and relaxed only where that promised a gain, the best other state lies 2.3 meV per Cr higher. The list leaves out further states, from +60 up.", "The Cr ions lie on a symmetry axis and, by a rough count from the net moment, may have their d level partly filled, and no run started from a Jahn–Teller distortion that alternates from ion to ion. So r²SCAN+U+rVV10 could have missed a gap that needs such a distortion, or an order of the orbitals or charges.", "The electrons with a U may settle in several states, and this is the lowest that a search found in this cell.", "It is a half-metal, with its gap in the minority spin.", "The crystal comes out as a metal with its U, which suits insulators: a U favours moments, and an order of charges or orbitals that would open a gap can be missed."]}}